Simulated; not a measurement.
{"formula": "Mg4ZrN4", "space_group": "P-1", "property": "point defect", "of": {"defect": "interstitial Mg"}, "method": {"name": "HSE06 supercell at one k-point, with the atoms held where r²SCAN left them after a search in PBEsol, and corrected for its size", "program": "VASP 6.6.1, with our DFT code for the band gap and the permittivities, and pydefect 0.10.1 for the correction"}, "notes": ["Charges from +2 to 0 were calculated, in a supercell of 72 atoms whose images lie 10.4 Å apart. There, at one mean-value k-point, away from Γ, VASP relaxed nine defect structures with PBEsol, and then, with r²SCAN, the best at each charge that the defect held. A relaxation stops, often at its first step in the second functional, once it is predicted to gain under 4 meV more in the first or 8 meV in the second, and that gain is counted. One that runs out of steps may have up to 50 meV left. The size correction (after Kumagai and Oba) uses a static permittivity of 12.3 to 16.7 by axis.", "Only its likeliest places were calculated, so a lower one may have been missed. Only the nearest neighbours are listed, so longer bonds may be left out.", "The remaining notes are on the crystal's structure and ground state.", "The gap in r²SCAN is typically 20 to 30% too narrow, by our tests."], "caution": "Some of these results are doubtful; see the notes after them.", "structure": {"cell": {"a": 5.596, "b": 5.639, "c": 8.385, "alpha": 70.53, "beta": 81.18, "gamma": 67.37}, "sites": [["Mg", "2i", 0.2175, 0.3341, 0.2824], ["Mg", "2i", 0.2402, 0.5535, 0.9287], ["Mg", "2i", 0.2445, 0.9963, 0.0808], ["Mg", "2i", 0.2572, 0.7359, 0.5003], ["Zr", "2i", 0.2306, 0.1092, 0.7172], ["N", "2i", 0.0056, 0.0846, 0.3043], ["N", "2i", 0.0219, 0.3168, 0.8826], ["N", "2i", 0.3465, 0.3388, 0.4947], ["N", "2i", 0.4952, 0.8009, 0.8993]], "relaxed_in": "r²SCAN", "starting_structure": "a calculated one from the Materials Project"}, "values": {"host_band_gap_eV": 2.41, "stable_charges": [2, 1, 0], "further_charges_may_be_stable": true, "transition_levels": [{"charges": "+2/+1", "above_valence_band_eV": 2.02, "below_conduction_band_eV": 0.39}, {"charges": "+1/0", "above_valence_band_eV": null, "below_conduction_band_eV": null}]}, "ground_state": {"method": "r²SCAN", "program": "our DFT code", "energy_above_hull_meV_per_atom": 115, "magnetic_order": "none"}, "notes_on_the_results": {"notes": ["VASP then ran HSE06 on three of the defect's structures and on the perfect cell, with the atoms held. Those are the states that were stable in r²SCAN or might become so, and the hybrid hasn't tested any other charge. The valence-band top is the perfect cell's highest level, moved by r²SCAN's step from its k-point to the true top, and the gap of 2.4 eV is HSE06's by our DFT code.", "As the Fermi level rises through the gap, the defect's charge goes from +2 to +1, then 0. (+2/+1) lies 2.02 eV above the valence-band top and 0.39 eV below the conduction-band bottom. (+1/0) isn't settled: at a charge of 0, a further electron may well be held like the one before it, but this method can't show by how much. It isn't known whether the defect can turn negative.", "Counting from the valence-band top, the study from r²SCAN's energies, in the same gap, has (+2/+1) at 2.08 eV; (+1/0) not settled.", "At a charge of +2, it has 4 N at 2.05 to 2.36 Å and 1 Mg at 2.40 Å, and one Mg atom has moved 1.1 Å away from it. At a charge of +1, with one unpaired electron and 42% of the atoms' spin on one Mg and three N, it has 3 N at 2.07 to 2.13 Å and 1 Mg at 2.37 Å, and one Mg atom has moved 1.2 Å away from it.", "These further numbers aren't settled. By HSE06's own states, at +2, +1 and 0, (+1/0) lies 0.07 eV inside the conduction band.", "HSE06 often makes so wide a gap too narrow, by a few tenths of an eV or, in the widest, by over 2 eV, so levels may lie further from one edge or both than is given, and one just inside the true gap may be missed."], "on_the_method": {"known_error": "This sort of defect wasn't checked systematically, but donors' levels deeper than 0.1 eV were 0.3 eV from measured ones on average, and anion vacancies' 0.5 eV."}}, "run_times": {"this_property": ["Our DFT code, r²SCAN single point (18 atoms, 48 k-points): 8 s on 4 vCPUs (AMD EPYC 9R45).", "Our DFT code, HSE06 single point with band energies (18 atoms, 48 k-points, bands at 2 k-points): 1.9 min on 16 vCPUs (AMD EPYC).", "Our DFT code, r²SCAN single point with band energies (18 atoms, 90 k-points, bands at 4 k-points): 8 s on 16 vCPUs (AMD EPYC).", "Our DFT code, r²SCAN DFPT Γ-point phonons, permittivity and Born charges with their ground state (18 atoms, 75 k-points, further k-points of its own for the field's response): 71 s on 16 vCPUs (AMD EPYC).", "pydefect, finite-size charge corrections, 10 runs: 2 to 3 s each on 4 vCPUs, summing to 24 s.", "Its runs, timed or not, include those on the perfect crystal, and the semilocal search for the defect's structures."]}}